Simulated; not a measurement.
{"formula": "LaMgSn", "space_group": "P4/nmm", "property": "magnetic ground state among collinear orders", "method": {"name": "r²SCAN", "program": "dft", "known_error": "On metals with no moment on V to Ni or in an f shell in our tests, it told rightly whether a magnet has a net moment or is an antiferromagnet in 4 of 7, gave moments to 7 of 18 that have no magnetic order, and made weak magnets' moments several times too large. Its competing phases and elements may have used any of our builds. Put on one zero, their energies agreed within 0.13 meV per atom in nine of ten, but about one magnetic run in fifty ended in another state."}, "notes": ["The moments are spins alone, and a site's is that within a sphere whose radius is about 0.4 of its atom's shortest bond.", "The values with spin–orbit coupling rest on a further run, with no atom moved and the spins started along c. All the others leave it out.", "The polarisation is averaged over about 0.1 eV.", "r²SCAN can give a metal moments that are too large, or that the real one lacks, and can choose the wrong order."], "caution": "Some of these results are doubtful; see the notes after them.", "structure": {"origin_choice": 2, "cell": {"a": 4.581, "c": 8.151}, "sites": [["La", "2c", 0.25, 0.25, 0.3506], ["Mg", "2a", 0.75, 0.25, 0], ["Sn", "2c", 0.25, 0.25, 0.7683]], "relaxed_in": "r²SCAN", "starting_structure": "a calculated one from the Alexandria database"}, "values": {"magnetic_order": "ferromagnetic", "kind_of_order_is_decided_in_this_method": true, "net_moment_μB_per_formula_unit": 0.85, "magnetisation_T": 0.12, "site_moments_μB": {"La": 0.32, "Mg": 0.04, "Sn": -0.05}, "spin_polarisation_at_fermi_level_percent": 3, "with_spin_orbit": {"sizes_of_spin_moments_μB": {"La": 0.32}, "net_spin_moment_μB_per_formula_unit": 0.86}, "without_it_on_the_same_k_points": {"sizes_of_spin_moments_μB": {"La": 0.32}, "net_spin_moment_μB_per_formula_unit": 0.86}, "list_of_orders": [{"order": "parallel spins", "energy_meV_per_magnetic_atom": 0}, {"order": "spins opposed in all of the La–La pairs at 6.57 Å", "energy_meV_per_magnetic_atom": 23}, {"order": "spins opposed in all of the La–La pairs at 6.57 Å (0.2 μB on only half of the La)", "energy_meV_per_magnetic_atom": 29}, {"order": "no moments", "energy_meV_per_magnetic_atom": 106}]}, "ground_state": {"method": "r²SCAN", "program": "dft", "energy_above_hull_meV_per_atom": 16}, "notes_on_the_results": {"notes": ["By their coarse meshes of k-points, the list's energies can be several meV off.", "The crystal lies 16 meV per atom above another structure of this formula, one built by analogy with a form of PrMgSn, in space group I4/mmm.", "This is the lowest state found from eight collinear starts. The list's distances and energies, per La, are from rougher runs with fewer k-points, on the structure relaxed from parallel spins. With the two compared states relaxed and with the full k-points, the best other state lies 21 meV per La higher."]}}